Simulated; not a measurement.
{"formula": "CsGdCdSe3", "space_group": "Cmcm", "property": "relaxed structure and ground state", "method": {"name": "HSEsol", "program": "dft", "in_general": "The crystal is relaxed with density functional theory in a plane-wave PAW code, using HSEsol, a hybrid of PBEsol with a quarter of exact exchange at short range, with spin. DFT starts from a learned potential's guess (PET-MAD or PET-OMat) where that lies near the starting structure, and from the starting structure too where the guess goes far. A few collinear magnetic orders are tried wherever a moment survives, and the relaxation keeps the starting symmetry unless such an order lowers it. All this is at 0 K, for perfectly ordered crystals, without zero-point energy, spin–orbit coupling, a Hubbard U or long-range dispersion forces. Here r²SCAN relaxes each crystal first and searches its magnetic orders. HSEsol then relaxes it again on a coarser k-mesh, and its energy is corrected to the usual mesh by the change that r²SCAN shows between the two. In HSE06, where we tested it, that leaves an error of about 2 meV per atom in an insulator, and up to 20 in a metal. Where both functionals give a crystal no moments and a gap of over 0.15 eV, and r²SCAN shows that the coarser mesh displaces its structure, that is corrected in the same way.", "caveats": ["HSEsol keeps HSE06's screening length, which HSE06's authors chose partly by its agreement with 13 solids' measured band gaps, and this crystal may have been among them."]}, "caution": "Some of these results are doubtful; see the notes after them.", "values": {"volume_Å3_per_atom": 31.3, "density_g_per_cm3": 5.65, "formation_energy_eV_per_atom": -1.545, "band_gap_eV": 3.04, "magnetic_order": "antiferromagnetic", "net_spin_moment_μB_per_formula_unit": 0.0, "largest_atomic_spin_moment_μB": 7.01}, "structure": {"cell": {"a": 4.268, "b": 15.836, "c": 11.113}, "sites": [["Cs", "4c", 0, 0.2568, 0.25], ["Gd", "4a", 0, 0, 0], ["Cd", "4c", 0, 0.5393, 0.25], ["Se", "4c", 0, 0.9391, 0.25], ["Se", "8f", 0, 0.38, 0.5486]], "relaxed_in": "HSEsol", "starting_structure": "a measured one from the Crystallography Open Database", "before_relaxation": {"space_group": "Cmcm", "cell": {"a": 4.278, "b": 15.832, "c": 11.155}, "sites": [["Cs", "4c", 0, 0.2577, 0.25], ["Gd", "4a", 0, 0, 0], ["Cd", "4c", 0, 0.5417, 0.25], ["Se", "4c", 0, 0.9404, 0.25], ["Se", "8f", 0, 0.3786, 0.5471]]}}, "measured": ["Measured at 153 K: a = 4.278 Å, b = 15.832 Å and c = 11.155 Å (Mitchell et al., Inorganic Chemistry, 2003; COD 4313792). The relaxed volume is 0.6% smaller. In the measured cell, the relaxed fractional coordinates put every atom within 0.04 Å of its measured place."], "notes_on_the_results": {"notes": ["Relaxed CsGdCdSe₃: space group Cmcm, 12 atoms in the primitive cell, 31.30 Å³ per atom, 5.65 g/cm³", "Neighbours: Cs has 8 Se (2 at 3.59, 4 at 3.78 and 2 at 3.85 Å). Gd has 6 Se (4 at 2.91 and 2 at 2.94 Å) [GdSe₆ octahedron, angles 86 to 94°]. Cd has 4 Se (2 at 2.58 and 2 at 2.66 Å) [CdSe₄ tetrahedron, angles 107 to 121°]. Se1 has 2 Cd at 2.66 Å (107° apart), 2 Gd at 2.94 Å and 2 Cs at 3.59 Å. Se2 has 1 Cd at 2.58 Å, 2 Gd at 2.91 Å and 3 Cs (2 at 3.78 and 1 at 3.85 Å). The shortest Gd–Cd distance is 3.56 Å.", "Formation energy: −1.545 eV per atom, from bcc Cs (space group Im-3m), ferromagnetic hcp Gd (space group P6_3/mmc), hcp Cd (space group P6_3/mmc) and trigonal Se (space group P3_121).", "Magnetism: antiferromagnetic, with no net moment. Spins are opposed in all of the Gd–Gd pairs at 4.27 Å and in all at 5.56 Å. The spins form alternating (112) layers, 3.3 Å apart. The pairs that Se bridges at over 140° are Gd–Se–Gd at 5.56 Å (142°), all opposed. The moments within atomic spheres, whose radii are about 0.4 of each atom's shortest bond and so grow with it, are Gd ±7.01 μB. r²SCAN searched the magnetic orders from nine collinear starts, and its best with opposed spins was then relaxed in HSEsol, as were parallel spins. In HSEsol it lies 1.3 meV per Gd below them. In r²SCAN itself, the best order with opposed spins lies 2.1 meV per Gd below parallel spins.", "r²SCAN had relaxed the crystal to 32.55 Å³ per atom.", "Band gap (HSEsol): 3.04 eV on the run's own k-mesh. The search for edges between its points didn't find this state of the orbitals again, so the gap may be smaller."], "on_the_method": {"caveats": ["The search for edges between its points didn't find this state of the orbitals again, so the gap may be smaller."]}}, "run_times": {"this_calculation": ["r²SCAN single point, 15 runs (spin-polarised): from 11 s (12 atoms, 16 k-points) to 44 s (24 atoms, 10 k-points, light settings) on 4 vCPUs (AMD EPYC), summing to 6.0 min.", "r²SCAN single point, 5 runs (spin-polarised): from 10 s (12 atoms, 120 k-points) to 80 s (24 atoms, 72 k-points) on 16 vCPUs, summing to 2.7 min.", "r²SCAN relaxation (12 atoms, 24 k-points, spin-polarised, 5 steps): 12 s on 16 vCPUs (AMD EPYC).", "HSEsol single point, 3 runs (24 atoms, spin-polarised): from 4.4 min (12 k-points) to 6.3 min (8 k-points) on 32 vCPUs (AMD EPYC), summing to 17 min.", "HSEsol single point, 2 runs (12 atoms, 16 k-points, spin-polarised): 3.0 to 4.1 min each on 16 vCPUs (Intel Xeon).", "PBEsol+U single point, 3 runs (spin-polarised): from 8 s (12 atoms, 10 k-points) to 13 s (24 atoms, 4 k-points) on 4 vCPUs (AMD EPYC), summing to 33 s.", "HSEsol relaxation (24 atoms, 8 k-points, spin-polarised, 6 steps): 21 min on 32 vCPUs (AMD EPYC).", "HSEsol relaxation (12 atoms, 16 k-points, spin-polarised, 6 steps): 19 min on 16 vCPUs (Intel Xeon).", "r²SCAN single point with band energies, 2 runs (24 atoms, 60 k-points, spin-polarised): 37 s (bands at 29 k-points) and 48 s (bands at 51 k-points) on 16 vCPUs (AMD EPYC).", "HSEsol single point with band energies (24 atoms, 12 k-points, bands at 3 k-points, spin-polarised): 6.4 min on 32 vCPUs (AMD EPYC).", "Together these used 32 vCPU-hours."]}}